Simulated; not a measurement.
{"formula": "Rb3BiV2O8", "space_group": "P-3m1", "property": "refractive index and optical absorption", "method": {"name": "r²SCAN with spin–orbit coupling, by independent particles, with the shift that would give HSE06's gap without the coupling, and without excitons, local fields or phonons", "program": "dft", "known_error": "In our tests it missed 15 measured gaps of compounds of Tl, Pb or Bi by 0.4 eV on average, mostly too low, and eight refractive indices were 4% too high."}, "notes": ["Each transition is smeared by 0.1 eV, which limits how well an onset is placed.", "The onsets share the error of HSE06's gap. In our tests on 35 oxides of early transition metals to which it gave over 4 eV, HSE06's gap was always wider than the measured one, mostly an edge of absorption, by 1.0 eV on average.", "The remaining notes are on the crystal's structure and ground state.", "With spin–orbit coupling a gap in r²SCAN is usually too narrow, so it needn't be nearer the real one than the gap without."], "structure": {"cell": {"a": 6.068, "c": 7.873}, "sites": [["Rb", "1a", 0, 0, 0], ["Rb", "2d", "1/3", "2/3", 0.3076], ["Bi", "1b", 0, 0, 0.5], ["V", "2d", "1/3", "2/3", 0.7531], ["O", "2d", "1/3", "2/3", 0.9621], ["O", "6i", 0.1776, 0.8224, 0.6782]], "relaxed_in": "r²SCAN", "starting_structure": "a calculated one, made by putting other elements into a structure from the Materials Project or the Crystallography Open Database and relaxing it with the learned potential PET-OMat"}, "values": {"refractive_index_at_long_wavelengths": 1.96, "electronic_permittivity": 3.86, "refractive_index_at_589_nm": 2.03, "refractive_index_at_589_nm_by_polarisation": {"across c": 2.03, "along c": 2.04}, "birefringence_at_long_wavelengths": 0.022, "birefringence_at_589_nm": 0.013, "abbe_number": 19, "onset_of_direct_absorption_at_1_per_μm_eV": 4.18, "onset_above_band_gap_eV": 0.02, "onset_of_direct_absorption_at_10_per_μm_eV": 4.18, "direct_absorption_at_589_nm_per_μm": 0, "efficiency_of_an_ideal_solar_cell_0.5_μm_thick_by_direct_absorption_percent": 0.0}, "ground_state": {"method": "r²SCAN", "program": "dft", "energy_above_hull_meV_per_atom": 0, "magnetic_order": "none"}, "notes_on_the_results": {"notes": ["Every transition is moved up by 0.91 eV, which without the coupling would make the least direct gap 4.65 eV, as in HSE06. The coupling narrows r²SCAN's least direct gap by 0.47 eV, to 3.27 eV, which the shift makes 4.18 eV. It narrows r²SCAN's band gap by 0.43 eV, and the same change turns the 4.60 eV in HSE06 into 4.16 eV.", "Up to 11 eV, the mean ε₂, smoothed by 0.1 eV, has 6 peaks, of which the lowest in energy and the most prominent are 2.9 at 4.4 eV, 5.2 at 6.1 eV, 5.5 at 7.2 eV and 3.2 at 9.2 eV.", "Without the coupling, by the same functional and shift, absorption would reach 1 per μm at 4.65 eV, which is 0.05 eV above its band gap of 4.60 eV; the index at 589 nm would be 2.01; the Abbe number would be 21.1; a film's efficiency would be 0.0%.", "HSE06's own gap with the coupling is 4.06 eV, where this spectrum takes 4.16.", "The remaining notes are on the crystal's structure and ground state.", "Without spin–orbit coupling, a wide gap in r²SCAN of an oxide of Bi is typically within about 10% of the measured edge of absorption."]}, "run_times": {"this_property": ["HSE06 single point with band energies (14 atoms, 18 k-points, bands at 3 k-points): 22 s on 16 vCPUs (Intel Xeon).", "r²SCAN+SOC single point with band energies (14 atoms, 36 k-points, with a search for the band edges over many further k-points): 12 s on 16 vCPUs (Intel Xeon).", "r²SCAN+SOC single point with independent-particle optics (14 atoms, 100 k-points, 6,400-point k-mesh for the optics, 238 bands): 18 min on 16 vCPUs (Intel Xeon).", "r²SCAN single point with independent-particle optics (14 atoms, 100 k-points, 6,400-point k-mesh for the optics, 119 bands): 71 s on 16 vCPUs (Intel Xeon).", "r²SCAN single point with independent-particle optics (14 atoms, 100 k-points, 119 bands, k·p interpolation between the k-points): 47 s on 4 vCPUs (Intel Xeon).", "Together these used 5.2 vCPU-hours."]}}